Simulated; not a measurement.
{"formula": "Y2Pt2Ga", "space_group": "Immm", "property": "orbital make-up of the electronic states", "method": {"name": "r²SCAN, with Löwdin's projections of the states", "program": "our DFT code", "known_error": "In our tests on 61 crystals, our DFT code and VASP agreed within 0.05 eV on a centre and 1 point on a share nine times in ten, but another choice of orbitals often changes a share by 10 to 60% of itself, and typically moves a centre by 0.1 eV, or by 0.3 for an early metal's d and 0.7 for a metal's p."}, "notes": ["Our DFT code projects the states on free atoms' orbitals, made orthogonal by Löwdin's method, and our own script averages over energy, so counts and shares are approximate.", "A shell's centre is the mean energy of the middle 80% of its filled states, over all its element's atoms, and its marks are the means around their 10% and 90% points. Its count includes its share of the bonds, so a formally empty shell has one too.", "Energies are from the Fermi level, and states are counted down to −12 eV, or −17 for Y 4d, Ga 4s and Ga 4p. A shell may have gaps between its marks, so its centre is a mean and needn't be a level. Weight in a distant band can pull a mark far out, and the centre too.", "Densities of states are of both spins, and are converged to about 5%, except beside narrow peaks and in dips. Those at the Fermi level are averaged over about 0.1 eV, so beside a steep edge they take in its tail.", "The rest of the states lies in shells that aren't named, such as most elements' outer s, or in no orbital, as between the atoms. Most metals' empty p shells aren't projected on, so their neighbours' counts and shares take in part of that weight.", "The d shell of Y is wide enough to take in part of the neighbours' states, so its weight in the filled states and at the Fermi level can be too high.", "These states are calculated without spin–orbit coupling, which would split Pt 5d."], "values": {"filled_shells": {"Y 4d": {"electrons_per_atom": 2.0, "centre_eV": -2.8, "lower_mark_eV": -5.9, "upper_mark_eV": -0.3}, "Pt 5d": {"electrons_per_atom": 8.9, "centre_eV": -3.85, "lower_mark_eV": -5.1, "upper_mark_eV": -2.2}, "Ga 4s": {"electrons_per_atom": 1.2, "centre_eV": -6.99, "lower_mark_eV": -8.6, "upper_mark_eV": -2.0}, "Ga 4p": {"electrons_per_atom": 2.5, "centre_eV": -2.9, "lower_mark_eV": -5.8, "upper_mark_eV": -0.3}}, "states_at_the_fermi_level_per_eV_per_atom": 0.5, "mean_states_per_eV_per_atom_in_ranges_from_the_fermi_level": {"−1.5 to 0 eV": 0.49, "−0.3 to 0 eV": 0.58, "0 to 0.3 eV": 0.72, "0 to 1.5 eV": 0.71}, "shares_at_the_fermi_level_percent": {"Y 4d": 48, "Ga 4p": 24, "Pt 5d": 15, "Ga 4s": 1, "the rest": 11}, "states_at_the_fermi_level_per_eV_per_atom_of_its_element": {"Y 4d": 0.6, "Pt 5d": 0.18, "Ga 4s": 0.032, "Ga 4p": 0.6}}, "structure": {"cell": {"a": 4.331, "b": 5.632, "c": 8.464}, "sites": [["Y", "4i", 0, 0, 0.3016], ["Pt", "4g", 0, 0.2605, 0], ["Ga", "2b", 0, 0.5, 0.5]], "relaxed_in": "r²SCAN", "starting_structure": "a calculated one from the Alexandria database"}, "ground_state": {"method": "r²SCAN", "program": "our DFT code", "energy_above_hull_meV_per_atom": 77, "magnetic_order": "none"}, "notes_on_the_results": {"notes": ["Within 1.5 eV of the Fermi level the density of states, per eV and atom and averaged over about 0.1 eV, is highest (0.92) at +0.25 eV. Within 1.5 eV of the Fermi level it is lowest (0.39) at −0.75 eV."]}, "run_times": {"this_property": ["Our DFT code, r²SCAN single point with density of states (5 atoms, 10×10×10 k-mesh, 19×19×19 k-mesh for the density of states): 40 s on 16 vCPUs (Intel Xeon)."]}}